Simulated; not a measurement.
{"formula": "SrBi2O6", "space_group": "P6_3/mcm", "property": "spin–orbit splittings at the band edges", "method": {"name": "r²SCAN with spin–orbit coupling", "program": "dft", "known_error": "In our tests on 11 semiconductors with no atom heavier than tellurium, r²SCAN's split-off energies were typically 5% under the measured ones (in Carrier and Wei, arXiv:cond-mat/0403409), while its gaps are usually too narrow, and its spin splittings have had only one test against measurement (Sakano et al., arXiv:1205.3005)."}, "notes": ["The bands, and so the gap, were made self-consistent with spin–orbit coupling, with no atom moved.", "The crystal has an inversion, which with time reversal keeps every level twofold, so no band's spins are split.", "The remaining notes are on the crystal's structure and ground state.", "The gap in r²SCAN is typically 20 to 30% too narrow, by our tests."], "caution": "The crystal's structure or ground state is in some doubt; see the notes after the results.", "structure": {"cell": {"a": 5.547, "c": 10.947}, "sites": [["Sr", "2a", 0, 0, 0.25], ["Bi", "4d", "1/3", "2/3", 0], ["O", "12k", 0.3694, 0, 0.1068]], "relaxed_in": "r²SCAN", "starting_structure": "a guess, made by putting other elements into another crystal's structure, and relaxing or resizing it with learned potentials"}, "values": {"r²SCAN_gap_without_the_coupling_eV": 1.65, "r²SCAN_gap_with_the_coupling_eV": 1.68, "valence_top_at": "K", "conduction_bottom_at": "Γ", "valence_spin_splitting_meV": 0, "valence_spin_splitting_coefficient_α_eV_Å": 0, "conduction_spin_splitting_meV": 0, "conduction_spin_splitting_coefficient_α_eV_Å": 0}, "measured": ["Measured on SrBi2O6 (PbSb2O6 type, P-31m): band gap 1.93 eV.", "Measured on SrBi2O6 (P-31m): optical gap 2.0 eV (diffuse reflectance)."], "ground_state": {"method": "r²SCAN", "program": "dft", "energy_above_hull_meV_per_atom": 31, "magnetic_order": "none"}, "notes_on_the_results": {"notes": ["Without the coupling, neither edge is a threefold level that lies clear of the other bands, so no split-off energy is given.", "The remaining notes are on the crystal's structure and ground state.", "Another structure of this formula, a measured one (COD 1544910) in space group P-31m, lies 10 meV per atom below the crystal."]}, "run_times": {"this_property": ["r²SCAN+SOC single point with band energies (18 atoms, 48 k-points, with a search for the band edges over many further k-points): 8 s on 16 vCPUs (AMD EPYC)."]}}